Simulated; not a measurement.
{"series": "Guests making the same hops into vacancies of amorphous Ta₄N, in which only the guest changes", "guest": "Ti", "host": "amorphous Ta₄N", "what": "One Ti atom on a site of Ta, hopping into a vacancy of that site's element beside it. A real glass needn't diffuse by vacancies, which can close up, above all when it's warm.", "method": "Plane-wave PAW DFT in our DFT code, in neutral cells at the host's own lattice, with a Gaussian smearing of 0.1 eV and no vibrational terms. r²SCAN relaxed the atoms to about 0.025 eV/Å, and ran climbing-image elastic bands to 0.06, at the one k-point (¼, ¼, ¼) and without the program's default test that a top has only one unstable direction. Its energies are single points with a search for lower electronic states, on a shifted 2×2×2 mesh, with a smooth cutoff centred on 510 eV, and are extrapolated to no smearing. PBEsol and RPBE have the same structures, scaled to the host's volume in that functional, with no relaxation or search of their own, so a very low barrier can come out negative. They start from r²SCAN's state, or for a foreign guest from V to Ni afresh, with a moment on it.", "search": "The learned potential PET-MAD-S 1.6 tried 24 random vacancies, each with up to three of its nearest like atoms. 21 stayed open at both ends of a hop with a barrier, and each took its easiest such hop. r²SCAN ran 12 of them for the host's own atom, and these are among those that it confirmed. So they aren't a fair sample of all its sites, and probably favour that atom over a guest. A guest starts from that atom's band. The potential also relaxed three bowed paths for it, and r²SCAN ran the lowest that went another way, if that was about as low. Other neighbours' hops, and the vacancy's way back round the guest, weren't tried.", "definitions": "The substitution energy is that of exchanging a host atom for the guest, with both elements as reservoirs. It and the binding count from any lower state to which the host relaxed once its atom was put back (host_settled_by_eV). A vacancy's formation energy is against its own element too. The binding is positive where the guest makes the vacancy cheaper to form. The barrier is the path's top over its start. The activation over the host's own atom is the guest's barrier, less that atom's on the same hop and less the binding. An element's reference is its crystal, relaxed in each functional: hexagonal close-packed Ti; body-centred cubic Ta. A rate is (kT/h) exp(−barrier/kT), with that prefactor assumed, for a guest that is already at the start. It ignores the hop back, and so is no rate of diffusion. Neighbours lie within 0.45 Å of the sum of the two covalent radii. Charges and volumes are Bader's, and are null where the program warned of unstable basins at or beside the guest, and for Be, whose charges proved erratic. Moments are Hirshfeld's, and in a host that is otherwise no magnet a small one on the cell alone may be an artefact. atoms_near lists those within 3.6 Å of the guest, by their x, y and z from it in Å. band is at the one k-point, and gives each image's distance of the guest from its start in Å, and its energy in eV. Of the other bands, an unfinished one was usually stopped as too high, so its top is no saddle, and one to no well ends under 0.05 eV below its top. band's_warnings are the program's own codes. estimated_change_at_a_relaxed_volume_eV comes from the pressures and the bulk modulus, and isn't included in any value.", "lab_check": "This sort of host hasn't been checked. In metallic glasses, changes between guests in the main method's mean activation over the host's own atom missed those in measured activation energies of diffusion by 105% of their size.", "known_errors": "Sites differ, and one guest's barriers in one host scatter by a median 60% of their mean. A missed path leaves a barrier too high. Twice as many bowed paths from another seed moved 48 barriers by a mean of 0.000 eV (0.0% of their mean size). Going from the one k-point to the mesh moved 1309 barriers of voids and vacancies by a mean of 0.05 eV (5% of their mean size), and a 3×3×3 mesh then moved 16 voids' barriers by a mean of 0.02 eV (1% of their mean size). VASP's r²SCAN, on the same structures, differed from 23 barriers by a mean of 0.005 eV (0.5% of their mean size). The test of a top's order left 13 voids' barriers unchanged, 12 of them in metallic glasses. Three more, in trial cells of nitrides, gave no comparison, as the repeat found a lower start. No larger cell was tried.", "the_host": {"cells": "3 periodic cells with no surface, chosen from four or five for a low energy and no strong Bragg peak, though so small a cell can be partly ordered or demixed. Learned potentials quenched them from the melt (NEP89, under 1 GPa, at about 200 K/ps; PET-MAD-S 1.6 at about 300 K/ps), with springs to keep hot anions from pairing. The learned PET-MAD-S 1.6 annealed each briefly and kept whichever of 650 or more local disturbances, swaps of unlike atoms among them, lowered it, and r²SCAN relaxed it to about zero stress. Such a glass can still settle further, and a deposited film can be more porous, less pure or crystalline.", "atoms_in_a_cell": {"N": 20, "Ta": 80}, "in_r²SCAN_without_spin": {"density_g_cm3": 15.5, "one_cell's_rough_bulk_modulus_GPa": 220, "states_at_the_Fermi_level_per_eV_and_atom": 0.56, "mean_Bader_charges_e": {"N": -1.79, "Ta": 0.45}}}, "over_the_hops": {"on_Ta_sites": {"substitution_energy_eV": {"count": 4, "mean": {"r²SCAN": -0.57, "PBEsol": -0.58, "RPBE": -0.52}, "r²SCAN's_range": [-0.97, -0.32], "r²SCAN's_standard_error": 0.15, "methods'_agreement_beyond_0.05_eV": {"on_each_member's_sign": {"agree": 4, "disagree": 0}, "on_each_pair's_order": {"agree": 5, "disagree": 0, "too_close_to_tell": 1}}}, "binding_to_the_vacancy_eV": {"count": 3, "mean": {"r²SCAN": -0.07, "PBEsol": -0.08, "RPBE": -0.06}, "r²SCAN's_range": [-0.11, -0.02], "r²SCAN's_standard_error": 0.03, "methods'_agreement_beyond_0.05_eV": {"on_each_member's_sign": {"agree": 2, "disagree": 0, "too_close_to_tell": 1}, "on_each_pair's_order": {"agree": 2, "disagree": 0, "too_close_to_tell": 1}}}, "barrier_eV": {"count": 4, "mean": {"r²SCAN": 0.64, "PBEsol": 0.63, "RPBE": 0.6}, "r²SCAN's_range": [0.39, 0.99], "r²SCAN's_standard_error": 0.14, "methods'_agreement_beyond_0.05_eV": {"on_each_member's_sign": {"agree": 4, "disagree": 0}, "on_each_pair's_order": {"agree": 5, "disagree": 0, "too_close_to_tell": 1}}}, "activation_over_the_host's_own_atom_eV": {"count": 3, "mean": {"r²SCAN": -0.26, "PBEsol": -0.2, "RPBE": -0.27}, "r²SCAN's_range": [-0.74, 0.18], "r²SCAN's_standard_error": 0.27, "methods'_agreement_beyond_0.05_eV": {"on_each_member's_sign": {"agree": 3, "disagree": 0}, "on_each_pair's_order": {"agree": 3, "disagree": 0}}}}}, "hops": [{"hop": 1, "cell": 1, "between_sites_of": "Ta", "barrier_eV": {"r²SCAN": 0.73, "PBEsol": 0.7, "RPBE": 0.73}, "end_over_start_eV": {"r²SCAN": -0.4, "PBEsol": -0.47, "RPBE": -0.31}, "substitution_energy_eV": {"r²SCAN": -0.36, "PBEsol": -0.38, "RPBE": -0.34}, "binding_to_the_vacancy_eV": {"r²SCAN": -0.08, "PBEsol": -0.09, "RPBE": -0.07}, "activation_over_the_host's_own_atom_eV": {"r²SCAN": -0.74, "PBEsol": -0.68, "RPBE": -0.71}, "barrier_of_the_host's_own_atom_eV": {"r²SCAN": 1.56, "PBEsol": 1.47, "RPBE": 1.51}, "vacancy's_formation_energy_with_no_guest_eV": {"r²SCAN": 3.41, "PBEsol": 3.53, "RPBE": 2.99}, "log10_of_the_hop's_rate_per_s": {"100 °C": {"r²SCAN": 3.0, "PBEsol": 3.5, "RPBE": 3.1, "spread": 0.5}, "400 °C": {"r²SCAN": 7.7, "PBEsol": 7.9, "RPBE": 7.7, "spread": 0.2}}, "in_r²SCAN": {"with_no_vacancy": {"distance_from_the_site_Å": 0.0, "neighbours": {"N": {"count": 2, "shortest_Å": 2.14, "mean_Å": 2.24}, "Ta": {"count": 13, "shortest_Å": 2.81, "mean_Å": 3.1}}, "charge_e": 1.19, "volume_Å³": 11.2, "moment_μB": 0.0}, "at_the_start": {"neighbours": {"N": {"count": 2, "shortest_Å": 2.04, "mean_Å": 2.13}, "Ta": {"count": 12, "shortest_Å": 2.86, "mean_Å": 3.16}}, "charge_e": 1.36, "volume_Å³": 11.4, "moment_μB": 0.0, "atoms_near": "N -1.76 0.92 -0.46; N -0.23 -0.86 -2.03; Ta 1.40 2.37 0.80; Ta 1.98 -2.11 0.54; Ta -2.28 -0.69 -1.76; Ta 2.91 0.63 -0.71; Ta -2.80 0.18 1.25; Ta -1.36 2.73 0.55; Ta -0.31 1.32 2.80; Ta 0.02 -1.74 2.69; Ta 1.77 -1.21 -2.47; Ta -0.31 -2.91 -1.51; N 2.00 0.93 -2.62; Ta -1.53 -2.97 0.92; Ta 2.65 0.10 2.32"}, "at_the_top": {"neighbours": {"N": {"count": 3, "shortest_Å": 2.0, "mean_Å": 2.16}, "Ta": {"count": 10, "shortest_Å": 2.78, "mean_Å": 3.24}}, "charge_e": 1.51, "volume_Å³": 11.4, "moment_μB": 0.0, "atoms_near": "N -1.94 0.44 0.25; N -0.44 -1.38 -1.41; N 1.68 0.40 -1.76; Ta 1.24 1.91 1.59; Ta 2.81 0.14 0.08; Ta -2.50 -1.20 -1.04; Ta 1.65 -1.79 -1.74; Ta -1.54 2.25 1.30; Ta 1.75 -2.53 1.29; Ta -0.49 -3.38 -0.77; Ta -2.96 -0.28 1.97"}, "moving_most_across_the_top": "the guest", "at_the_end": {"neighbours": {"N": {"count": 3, "shortest_Å": 2.14, "mean_Å": 2.14}, "Ta": {"count": 13, "shortest_Å": 2.97, "mean_Å": 3.24}}, "charge_e": 1.48, "volume_Å³": 11.1, "moment_μB": 0.0}, "jump_Å": 2.29, "neighbours_left_behind": 7, "other_atoms_that_moved_over_1_Å": [], "band": [[0.0, 0.0], [0.4, 0.33], [0.9, 0.77], [1.3, 0.61], [1.7, 0.16], [2.0, -0.25], [2.3, -0.4]], "moved_with_spin": false, "rise_in_the_cell's_pressure_from_start_to_top_GPa": 0.02, "estimated_change_at_a_relaxed_volume_eV": {"barrier": 0.0}}}, {"hop": 2, "cell": 1, "between_sites_of": "Ta", "doubts": ["Some of these results are doubtful; see the notes after them."], "barrier_eV": {"r²SCAN": 0.44, "PBEsol": 0.47, "RPBE": 0.36}, "end_over_start_eV": {"r²SCAN": 0.42, "PBEsol": 0.46, "RPBE": 0.34}, "substitution_energy_eV": {"r²SCAN": -0.61, "PBEsol": -0.62, "RPBE": -0.56}, "binding_to_the_vacancy_eV": {"r²SCAN": -0.11, "PBEsol": -0.12, "RPBE": -0.08}, "activation_over_the_host's_own_atom_eV": {"r²SCAN": 0.18, "PBEsol": 0.22, "RPBE": 0.11}, "barrier_of_the_host's_own_atom_eV": {"r²SCAN": 0.37, "PBEsol": 0.37, "RPBE": 0.33}, "vacancy's_formation_energy_with_no_guest_eV": {"r²SCAN": 1.6, "PBEsol": 1.64, "RPBE": 1.47}, "log10_of_the_hop's_rate_per_s": {"100 °C": {"r²SCAN": 7.0, "PBEsol": 6.5, "RPBE": 8.1, "spread": 1.6}, "400 °C": {"r²SCAN": 9.9, "PBEsol": 9.6, "RPBE": 10.5, "spread": 0.9}}, "in_r²SCAN": {"with_no_vacancy": {"distance_from_the_site_Å": 0.1, "neighbours": {"N": {"count": 2, "shortest_Å": 2.06, "mean_Å": 2.12}, "Ta": {"count": 11, "shortest_Å": 2.71, "mean_Å": 2.98}}, "charge_e": 1.14, "volume_Å³": 10.8, "moment_μB": 0.0}, "at_the_start": {"neighbours": {"N": {"count": 2, "shortest_Å": 2.15, "mean_Å": 2.16}, "Ta": {"count": 11, "shortest_Å": 2.87, "mean_Å": 3.12}}, "charge_e": 1.28, "volume_Å³": 11.9, "moment_μB": 0.0, "atoms_near": "N 0.18 2.01 -0.74; N -2.14 0.14 -0.24; Ta 2.38 -1.59 -0.06; Ta 2.17 1.51 -1.20; Ta -1.91 2.17 -0.61; Ta -1.77 -0.59 -2.33; Ta -0.34 -2.62 -1.47; Ta -2.42 -1.83 0.25; Ta 0.51 2.72 1.40; Ta 2.53 0.67 1.77; Ta 1.19 -0.87 -2.85; Ta -0.22 1.88 -2.93"}, "at_the_top": {"neighbours": {"N": {"count": 1, "shortest_Å": 2.29, "mean_Å": 2.29}, "Ta": {"count": 12, "shortest_Å": 2.79, "mean_Å": 3.21}}, "charge_e": 1.19, "volume_Å³": 12.8, "moment_μB": 0.0, "atoms_near": "N -1.56 0.27 -1.66; Ta 0.97 1.19 2.34; Ta -1.89 -1.74 -1.26; Ta -0.02 -2.91 0.37; Ta -2.95 0.78 -0.07; Ta 1.04 2.88 -0.03; Ta 2.05 -1.48 1.75; Ta 3.07 0.85 0.36; N 0.70 2.33 -2.27; Ta -1.36 2.31 -2.04; Ta 2.81 -1.46 -1.42; Ta -2.08 0.75 2.69; Ta -0.33 -1.77 2.99"}, "moving_most_across_the_top": "the guest", "at_the_end": {"neighbours": {"N": {"count": 1, "shortest_Å": 2.39, "mean_Å": 2.39}, "Ta": {"count": 12, "shortest_Å": 2.69, "mean_Å": 3.15}}, "charge_e": 1.16, "volume_Å³": 12.5, "moment_μB": 0.0}, "jump_Å": 1.99, "neighbours_left_behind": 7, "other_atoms_that_moved_over_1_Å": [], "band": [[0.0, 0.0], [0.4, 0.13], [0.8, 0.34], [1.2, 0.43], [1.6, 0.47], [1.8, 0.44], [2.0, 0.41]], "moved_with_spin": false, "rise_in_the_cell's_pressure_from_start_to_top_GPa": -0.07, "estimated_change_at_a_relaxed_volume_eV": {"barrier": -0.01}}, "notes_on_the_results": {"doubts": ["The end lies under 0.05 eV below the top, on the band or in the single points, so the guest may fall straight back."]}}, {"hop": 3, "cell": 2, "between_sites_of": "Ta", "no_binding": "Beside the vacancy the guest led to an arrangement that is lower for the host's own atom too, and that gain would count as binding.", "doubts": ["At the start, the guest lies over 1 Å from its place in the hop of the host's own atom."], "barrier_eV": {"r²SCAN": 0.99, "PBEsol": 0.97, "RPBE": 0.91}, "end_over_start_eV": {"r²SCAN": -1.48, "PBEsol": -1.33, "RPBE": -1.28}, "substitution_energy_eV": {"r²SCAN": -0.32, "PBEsol": -0.33, "RPBE": -0.3}, "barrier_of_the_host's_own_atom_eV": {"r²SCAN": 0.56, "PBEsol": 0.56, "RPBE": 0.53}, "vacancy's_formation_energy_with_no_guest_eV": {"PBEsol": 4.45, "RPBE": 4.03}, "log10_of_the_hop's_rate_per_s": {"100 °C": {"r²SCAN": -0.5, "PBEsol": -0.2, "RPBE": 0.7, "spread": 1.2}, "400 °C": {"r²SCAN": 5.7, "PBEsol": 5.9, "RPBE": 6.4, "spread": 0.7}}, "in_r²SCAN": {"with_no_vacancy": {"distance_from_the_site_Å": 0.2, "neighbours": {"N": {"count": 2, "shortest_Å": 2.07, "mean_Å": 2.33}, "Ta": {"count": 11, "shortest_Å": 2.76, "mean_Å": 3.06}}, "charge_e": 1.16, "volume_Å³": 11.3, "moment_μB": 0.0}, "at_the_start": {"neighbours": {"N": {"count": 2, "shortest_Å": 1.95, "mean_Å": 1.99}, "Ta": {"count": 10, "shortest_Å": 2.65, "mean_Å": 3.07}}, "charge_e": 1.22, "volume_Å³": 11.5, "moment_μB": 0.0, "atoms_near": "N 1.65 -0.81 0.65; N -0.65 1.77 0.77; Ta 0.42 0.91 -2.45; Ta -1.64 0.39 2.15; Ta 0.61 -1.65 2.26; Ta 2.57 -0.78 -1.25; Ta -1.92 2.09 -0.87; Ta 2.42 0.99 1.60; Ta -1.98 -0.60 -2.28; Ta 0.77 3.15 0.15; Ta -2.24 -2.19 1.35"}, "at_the_top": {"neighbours": {"N": {"count": 2, "shortest_Å": 2.23, "mean_Å": 2.47}, "Ta": {"count": 8, "shortest_Å": 2.64, "mean_Å": 3.03}}, "charge_e": 1.06, "volume_Å³": 13.3, "moment_μB": 0.0, "atoms_near": "N 1.52 0.77 1.44; Ta -0.41 -2.36 1.11; N 0.76 -2.37 -1.08; Ta 2.62 0.99 -0.31; Ta -2.14 1.22 -1.39; Ta 0.37 2.55 -1.35; Ta 0.56 -0.05 3.02; Ta 2.49 -1.84 -0.10; Ta -2.33 -0.54 2.41; Ta -2.90 -1.90 -0.21"}, "moving_most_across_the_top": "the guest", "at_the_end": {"neighbours": {"N": {"count": 2, "shortest_Å": 1.98, "mean_Å": 2.0}, "Ta": {"count": 12, "shortest_Å": 2.9, "mean_Å": 3.1}}, "charge_e": 1.3, "volume_Å³": 11.1, "moment_μB": 0.0}, "jump_Å": 3.62, "neighbours_left_behind": 9, "other_atoms_that_moved_over_1_Å": [], "band": [[0.0, 0.0], [0.7, 0.49], [1.3, 0.66], [1.9, 0.96], [2.5, 0.92], [3.2, -0.38], [3.6, -1.33], [3.6, -1.49]], "other_bands'_tops_eV": ["0.96"], "moved_with_spin": false, "rise_in_the_cell's_pressure_from_start_to_top_GPa": -0.59, "estimated_change_at_a_relaxed_volume_eV": {"barrier": -0.01}}}, {"hop": 4, "cell": 3, "between_sites_of": "Ta", "barrier_eV": {"r²SCAN": 0.39, "PBEsol": 0.37, "RPBE": 0.41}, "end_over_start_eV": {"r²SCAN": -1.48, "PBEsol": -1.53, "RPBE": -1.39}, "substitution_energy_eV": {"r²SCAN": -0.97, "PBEsol": -1.01, "RPBE": -0.89}, "binding_to_the_vacancy_eV": {"r²SCAN": -0.02, "PBEsol": -0.03, "RPBE": -0.01}, "activation_over_the_host's_own_atom_eV": {"r²SCAN": -0.23, "PBEsol": -0.15, "RPBE": -0.22}, "barrier_of_the_host's_own_atom_eV": {"r²SCAN": 0.63, "PBEsol": 0.56, "RPBE": 0.64}, "vacancy's_formation_energy_with_no_guest_eV": {"r²SCAN": 2.87, "PBEsol": 2.98, "RPBE": 2.57}, "log10_of_the_hop's_rate_per_s": {"100 °C": {"r²SCAN": 7.7, "PBEsol": 7.8, "RPBE": 7.4, "spread": 0.4}, "400 °C": {"r²SCAN": 10.3, "PBEsol": 10.3, "RPBE": 10.1, "spread": 0.2}}, "in_r²SCAN": {"with_no_vacancy": {"distance_from_the_site_Å": 0.0, "neighbours": {"N": {"count": 2, "shortest_Å": 1.99, "mean_Å": 2.0}, "Ta": {"count": 10, "shortest_Å": 2.6, "mean_Å": 2.88}}, "charge_e": 0.99, "volume_Å³": 10.3, "moment_μB": 0.0}, "at_the_start": {"neighbours": {"N": {"count": 2, "shortest_Å": 1.98, "mean_Å": 1.99}, "Ta": {"count": 9, "shortest_Å": 2.61, "mean_Å": 2.89}}, "charge_e": 1.06, "volume_Å³": 11.2, "moment_μB": 0.0, "atoms_near": "N 1.66 0.76 -0.77; N -1.08 -1.36 1.01; Ta 1.21 2.16 0.83; Ta 1.37 -1.03 -1.99; Ta -0.88 0.28 2.56; Ta -1.51 0.49 -2.26; Ta -2.78 -0.14 0.26; Ta -1.26 -2.30 -1.01; Ta -1.58 2.62 -0.14; Ta 0.86 2.23 -2.31; Ta 0.63 -2.92 1.52"}, "at_the_top": {"neighbours": {"N": {"count": 2, "shortest_Å": 1.98, "mean_Å": 1.99}, "Ta": {"count": 9, "shortest_Å": 2.51, "mean_Å": 3.07}}, "charge_e": 1.15, "volume_Å³": 12.2, "moment_μB": 0.0, "atoms_near": "N 0.98 1.28 -1.16; N -1.54 -0.97 0.82; Ta 0.74 -0.55 -2.34; Ta 0.66 2.59 0.50; Ta -1.31 0.75 2.27; Ta -1.75 -1.88 -1.22; Ta 0.06 -2.61 1.37; Ta -3.21 0.22 0.02; Ta -1.99 1.00 -2.39; N 2.13 -2.27 1.37"}, "moving_most_across_the_top": "the guest", "at_the_end": {"neighbours": {"N": {"count": 2, "shortest_Å": 2.06, "mean_Å": 2.13}, "Ta": {"count": 12, "shortest_Å": 2.92, "mean_Å": 3.19}}, "charge_e": 1.28, "volume_Å³": 12.0, "moment_μB": 0.0}, "jump_Å": 2.74, "neighbours_left_behind": 6, "other_atoms_that_moved_over_1_Å": [], "band": [[0.0, 0.0], [0.2, 0.05], [0.7, 0.32], [1.1, 0.15], [1.6, -0.34], [2.1, -0.88], [2.5, -1.41], [2.7, -1.6]], "band's_warnings": ["neb_end_point"], "moved_with_spin": false, "rise_in_the_cell's_pressure_from_start_to_top_GPa": -0.44, "estimated_change_at_a_relaxed_volume_eV": {"barrier": -0.02}}}], "run_times": ["r²SCAN relaxations and elastic bands in our DFT code, for a hop into a vacancy, 7 runs (99 atoms): 29 to 71 s each on one H100.", "searches for lower electronic states, and single points in r²SCAN, PBEsol and RPBE, in our DFT code, 6 runs (99 to 100 atoms): 51 to 147 s each on one H200.", "a search for paths on the learned potential PET-MAD-S 1.6, 4 runs (99 atoms): 435 to 640 s each on 4 vCPUs (AMD EPYC).", "searches for lower electronic states, and single points in r²SCAN, PBEsol and RPBE, in our DFT code, 9 runs (99 to 100 atoms): 57 to 194 s each on one H100.", "r²SCAN relaxations in our DFT code, of a guest on the host's site, 4 runs (100 atoms): 196 to 353 s each on 8 vCPUs (AMD EPYC, Intel Xeon).", "r²SCAN relaxations and elastic bands in our DFT code, for a hop into a vacancy (99 atoms): 36 s on one H200.", "r²SCAN relaxation of an element's crystal in our DFT code, 2 runs (1 to 2 atoms): 11 to 12 s each on 8 vCPUs (AMD EPYC).", "PBEsol relaxation of an element's crystal in our DFT code, 2 runs (1 to 2 atoms): 8 s each on 8 vCPUs (AMD EPYC).", "RPBE relaxation of an element's crystal in our DFT code, 2 runs (1 to 2 atoms): 8 to 9 s each on 8 vCPUs (AMD EPYC)."]}